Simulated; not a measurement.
{"formula": "C12H24CaCl2N6O7", "space_group": "C2", "property": "piezoelectric response", "method": {"name": "r²SCAN+rVV10, from the Berry phases and stresses of strained cells, the Born charges and the vibrations at Γ, at 0 K, with the response to a field in r²SCAN", "program": "dft", "known_error": "In our tests of r²SCAN on three crystals like wurtzite, d₃₃ was 2 to 20% from the measured one, and a soft crystal's coefficients, or those whose electrons' and atoms' parts largely cancel, can be much further off."}, "notes": ["The H nuclei's zero-point motion is left out, and can change the response greatly where a hydrogen bond is short or a group of atoms turns easily.", "The coefficients are the independent ones of one domain, in Voigt's notation, with x along a and y in the plane of a and b. e is for a held strain, and d for a free crystal. Both change sign in the inverted crystal.", "The remaining notes are on the crystal's structure and ground state.", "The gap in r²SCAN+rVV10 is typically 20 to 30% too narrow, by our tests."], "caution": "Some of these results are doubtful; see the notes after them.", "values": {"largest_longitudinal_e_C_per_m2": null, "largest_longitudinal_d_pC_per_N": null, "largest_shear_d_pC_per_N": null, "size_of_hydrostatic_d_pC_per_N": null, "largest_longitudinal_g_mV_m_per_N": null, "largest_thickness_coupling_k2_percent": null, "largest_shear_thickness_coupling_k2_percent": null, "largest_clamped_film_e31f_C_per_m2": null, "largest_harvesting_figure_GPa": null, "e_C_per_m2": null, "d_pC_per_N": null}, "structure": {"cell": {"a": 20.561, "b": 5.013, "c": 10.651, "beta": 115.81}, "sites": [["Ca", "2a", 0, 0.0121, 0], ["C", "4c", 0.0766, 0.517, 0.9199], ["C", "4c", 0.1001, 0.3854, 0.8168], ["C", "4c", 0.1806, 0.3201, 0.8939], ["C", "4c", 0.2122, 0.1959, 0.8061], ["C", "4c", 0.2255, 0.9084, 0.6684], ["C", "4c", 0.2278, 0.7715, 0.21], ["O", "2b", 0, 0.9851, 0.5], ["O", "4c", 0.064, 0.763, 0.9063], ["O", "4c", 0.0743, 0.3689, 0.0126], ["O", "4c", 0.0872, 0.9511, 0.2351], ["N", "4c", 0.0858, 0.5665, 0.6979], ["N", "4c", 0.1836, 0.9678, 0.7298], ["N", "4c", 0.2205, 0.5866, 0.2977], ["H", "4c", 0.0324, 0.1024, 0.4816], ["H", "4c", 0.0339, 0.6364, 0.6564], ["H", "4c", 0.0692, 0.2021, 0.7764], ["H", "4c", 0.0779, 0.8033, 0.2846], ["H", "4c", 0.0941, 0.1069, 0.2951], ["H", "4c", 0.0928, 0.4735, 0.6183], ["H", "4c", 0.1208, 0.7352, 0.7238], ["H", "4c", 0.1793, 0.5769, 0.3261], ["H", "4c", 0.1856, 0.1873, 0.9791], ["H", "4c", 0.1898, 0.9322, 0.1671], ["H", "4c", 0.2101, 0.5024, 0.9412], ["H", "4c", 0.2182, 0.7405, 0.6002], ["Cl", "4c", 0.0919, 0.4408, 0.4113]], "relaxed_in": "r²SCAN+rVV10", "starting_structure": "a measured one from the Crystallography Open Database"}, "ground_state": {"method": "r²SCAN+rVV10", "program": "dft", "energy_above_hull_meV_per_atom": 126, "magnetic_order": "none"}, "notes_on_the_results": {"notes": ["The numbers that follow are only as calculated, and are too unsure to count as results. A small error in the forces would change the coefficients e by more than a quarter, mostly through the vibration at 22 cm⁻¹. That vibration's kinetic energy is 45% O, 25% C and 14% N.", "Piezoelectric stress coefficients, with x along a and y in the plane of a and b: e₁₄ = 0.04, e₁₆ = 0.03, e₂₁ = 0.17, e₂₂ = 0.18, e₂₃ = −0.09, e₂₅ = −0.07, e₃₄ = 0.05 and e₃₆ = −0.02 C/m². Strain coefficients, for a free crystal, as calculated but too unsure to count: d₁₄ = 8.1, d₁₆ = 5.5, d₂₁ = 1.6, d₂₂ = 22.8, d₂₃ = −22.5, d₂₅ = −15.7, d₃₄ = 7.1 and d₃₆ = −0.2 pC/N.", "Elastic constants, with the atoms free and no field: C₁₁ = 37.8, C₁₂ = 15.0, C₁₃ = 14.4, C₂₂ = 22.0, C₂₃ = 16.2, C₃₃ = 24.4, C₄₄ = 6.7, C₅₅ = 7.4, C₆₆ = 8.9, C₁₅ = −5.8, C₂₅ = −1.4, C₃₅ = −4.0 and C₄₆ = −2.6 GPa.", "The longitudinal e is largest in size along b, at +0.18 C/m². Of that, −0.10 comes from the electrons with the atoms held, and +0.28 from the atoms' shifts, to which the vibration at 205 cm⁻¹ (34% N, 23% O, 21% C and 19% H, by kinetic energy) gives +0.16.", "The coupling k² of a plate's longitudinal thickness vibration is too unsure to count as a result, since a strain or a vibration is so soft that a small error in its stiffness would change it by more than a quarter. A shear thickness vibration's k² is too unsure to count as a result, since a small error in the forces would change it by more than a quarter.", "In a film that its substrate holds in the plane, the transverse coefficient e₃₁,f, which is the charge on its faces for a stretch in the plane, is up to 0.24 C/m² in size, with the film's normal along b. With that normal, e₃₁,f is −0.24 C/m² for a stretch along (x, y, z) = (0.19, 0.00, 0.98), against +0.05 for one across that. Of the −0.24, +0.11 comes from the electrons with the atoms held, and −0.35 from the atoms' shifts. The harvesting figure e₃₁,f²/ε is up to 1.1 GPa, with the normal along b.", "The strain coefficients d are too unsure to count one by one, since together they would change by more than a quarter with C₁₁, C₂₂, … C₆₆ each 1 GPa stiffer and the vibrations stiffer by their likely error. Most of that change comes from the vibrations, the lowest of which is at 22 cm⁻¹. So stiffened, the largest longitudinal d would be 12.9 pC/N, a plate's largest voltage coefficient g would be 260 mV m/N and the largest shear coefficient would be 21.7 pC/N. The hydrostatic coefficient is too unsure to count as a result, since a small error in the forces would change it by more than a quarter. The least principal strain coefficient for a field along the polar axis is too unsure to count as a result, since a small error in the forces would change it by more than a quarter.", "Those oversensitive figures came out as follows: the longitudinal k² 3.0%, the shear k² 7.0%, the largest longitudinal d 22.8 pC/N, a plate's largest g 399.8 mV m/N, the largest shear coefficient 35.1 pC/N, the hydrostatic coefficient 1.9 pC/N and the least principal strain coefficient −22.8 pC/N.", "The lowest vibration at Γ, at 22 cm⁻¹, is too near zero to tell whether the crystal would distort."]}, "run_times": {"this_property": ["r²SCAN+rVV10 finite-difference Γ-point phonons with their ground state (52 atoms, 24 k-points): 25 min on 16 vCPUs (Intel Xeon).", "r²SCAN DFPT permittivity and Born charges with their ground state (52 atoms, 24 k-points, further k-points of its own for the field's response): 36 s on 16 vCPUs (Intel Xeon).", "r²SCAN+rVV10 single point with Berry-phase polarisation, 9 runs (52 atoms, 75 k-points): 23 to 47 s each on 16 vCPUs (Intel Xeon), summing to 4.7 min.", "Together these used 8.1 vCPU-hours."]}}